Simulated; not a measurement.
{"formula": "Rb2CaH4", "space_group": "I4/mmm", "property": "lattice thermal conductivity", "of": {"temperature_K": 600}, "method": {"name": "the phonons' Boltzmann equation with three-phonon, four-phonon and isotope scattering, and wave-like tunnelling between branches, on forces from r²SCAN", "program": "The DFT code, phono3py 4.13 and FourPhonon 1.3, with our own scripts for the force constants", "known_error": "In our tests near 300 K, some in PBEsol, crystals that were too anharmonic for this method or had imaginary modes came out at 0.3 to 4 times the measured value."}, "notes": ["Wavevectors q are in the reciprocal axes of the conventional cell.", "The remaining notes are on the crystal's structure and ground state.", "The gap in r²SCAN is typically 20 to 30% too narrow, by our tests."], "caution": "Some of these results are doubtful; see the notes after them.", "values": {"conductivity_W_per_m_K": null}, "structure": {"cell": {"a": 4.481, "c": 14.778}, "sites": [["Rb", "4e", 0, 0, 0.3524], ["Ca", "2a", 0, 0, 0], ["H", "4c", 0, 0.5, 0], ["H", "4e", 0, 0, 0.1558]], "relaxed_in": "r²SCAN", "starting_structure": "a measured one, of the deuterated compound, from the Crystallography Open Database"}, "ground_state": {"method": "r²SCAN", "program": "dft", "energy_above_hull_meV_per_atom": 4, "magnetic_order": "none"}, "notes_on_the_results": {"notes": ["The conductivity isn't settled, since in displacements as large as thermal motion's at 600 K the cubic forces are 31.6% of the harmonic ones, and we trust force constants of the lattice at rest only up to 30%. The fitted force constants give no imaginary phonon.", "Its phonons' widths are on average 22.9% of their frequencies, counting none as over 100%, where we trust this perturbation theory only up to 8%. Without four-phonon scattering, whose calculated rates are unsure once they are so high, the mean width would be 14.1%. The solution itself came to 1.39 W/(m K), as a mean over directions. That and the figures below may be far off, and count as no values. In our tests, crystals that were too anharmonic mostly came out at 0.4 to 0.9 times their measured conductivities, but CuI at 4 times. The force constants were fitted to the forces in 98 randomly displaced supercells, with Born charges found by perturbation theory with r²SCAN.", "By direction, the solution came to 1.53 W/(m K) in the plane of a and b, and 1.12 along c.", "The heat capacity is 1.71 MJ/(m³ K). In displacements as large as classical thermal motion's, the cubic forces are 32% of the harmonic ones. The strongest bonds set that figure, which says little of a loosely held atom. Over all the modes, most of which carry little heat, the phonons' widths are on average 22.9% of their frequencies, and would be 14.1% without four-phonon scattering. Four-phonon collisions make 30% of the scattering of those that carry the heat.", "Half of the heat is carried by phonons below 41 cm⁻¹, and nine tenths below 198, in a spectrum that reaches 1323 and whose widest gap runs from 1010 to 1159. Half is carried by free paths of over 9.9 nm, in modes that hold 1.3% of the heat capacity. Half is carried by phonons that are faster than 2.2 km/s, and half by those that live longer than 5.2 ps. These medians follow whichever modes still carry the heat, so more scattering can raise them.", "By frequency, in steps of 100 cm⁻¹ from zero, the shares of the heat are 68, 22, 0, 2, 2 and 3%, with 3% above 600. By branch, counted from the lowest at each wavevector, the first 6 carry 25, 19, 19, 1, 3 and 1%, and the other 15 together 32%.", "These are the 8 modes with the largest shares of the heat on this mesh of 1,690 wavevectors, each with its number of equivalent wavevectors, its frequency, speed and lifetime, and their joint share: branch 3 at q = (1/13, 0, 1/5), ×8, 27 cm⁻¹, 3.6 km/s, 20 ps, 5.2%; branch 3 at q = (1/13, 0, 0), ×4, 23 cm⁻¹, 3.8 km/s, 18 ps, 3.5%; branch 1 at q = (1/13, 0, 0), ×4, 12 cm⁻¹, 2.1 km/s, 52 ps, 3.1%; branch 1 at q = (0, 0, 1/5), ×2, 9 cm⁻¹, 2.0 km/s, 140 ps, 2.6%; branch 2 at q = (0, 0, 1/5), ×2, 9 cm⁻¹, 2.0 km/s, 140 ps, 2.6%; branch 3 at q = (1/13, 1/13, 1/5), ×8, 34 cm⁻¹, 3.4 km/s, 8.6 ps, 1.8%; branch 1 at q = (1/13, 0, 1/5), ×8, 17 cm⁻¹, 2.2 km/s, 14 ps, 1.4%; branch 2 at q = (1/13, 1/13, 1/5), ×8, 23 cm⁻¹, 2.3 km/s, 14 ps, 1.4%. The modes nearest Γ also stand for the longer waves that the mesh misses, so their shares, and those of the lowest frequencies, depend on the mesh. The four-phonon rates are sampled at random, so the lifetime and share of a mode that is scattered mostly that way can be far off.", "It would be 41% higher without four-phonon scattering, the same with one isotope of each element, and 2% lower by relaxation times, which treat every collision as resisting the flow. Tunnelling between modes gives 25% of it, or 0.35 W/(m K), which is left out of the shares of the heat above. Our own correction for the longest sound waves, which phono3py's mesh samples poorly, gives 8% of the conductivity. In grains of 100 nm, whose walls scatter every phonon, it is 1.19 W/(m K), or 86% as much. That includes 0.35 W/(m K) of tunnelling, which was calculated again with the walls' scattering added to the modes' widths. Of the heat in those grains, tunnelling aside, half is carried below 49 cm⁻¹ and nine tenths below 377, and the lowest three branches carry 56%. With tunnelling, the conductivity within such a grain is 1.35 W/(m K) along a, 1.35 along b and 0.88 along c. Tunnelling isn't calculated again for the mean values without four-phonon scattering and with one isotope of each element, but is held at 0.35 W/(m K).", "By the fitted force constants, the lowest optical mode at Γ is 59 cm⁻¹, moving the atoms mostly perpendicular to c, with 100% of its kinetic energy on Rb; and the lowest mode of the waves that double the cell, at the zone-boundary point q = (0, 0, 1), is 34 cm⁻¹, moving the atoms mostly perpendicular to c, with 81% of its kinetic energy on Rb and 18% on Ca. Under 40 cm⁻¹ the fit can be off by tens of cm⁻¹, and can hide a weak instability. A mode can be low because its atoms are heavy, so these shares needn't show which atom is held most loosely.", "At 600 K its phonons are strongly damped. Heat then also shifts their frequencies, which is left out, and can change the value by a third or more. Hydrogen's zero-point motion is large, and its effect on the force constants is left out. In our test, r²SCAN gave LiH 1.5 times its measured conductivity, and NaH 3 times a pressed pellet's.", "A separate calculation of its harmonic spectrum, by frozen waves, found no imaginary mode at its own wavevectors."]}, "run_times": {"this_property": ["Drawing of randomly displaced supercells: 1 s on 4 vCPUs (AMD EPYC).", "r²SCAN single point, 90 runs: from 7 s (21 atoms, 12 k-points) to 17 s (35 atoms, 8 k-points) on 4 vCPUs (AMD EPYC), summing to 18 min.", "r²SCAN single point, 12 runs: from 5 s (21 atoms, 36 k-points) to 11 s (35 atoms, 3×3×3 k-mesh) on 16 vCPUs (AMD EPYC), summing to 85 s.", "r²SCAN DFPT permittivity and Born charges with their ground state (7 atoms, 75 k-points, further k-points of its own for the field's response): 11 s on 4 vCPUs (AMD EPYC).", "phono3py and FourPhonon, phonon Boltzmann transport with three-phonon scattering and randomly sampled four-phonon processes, after a fit of force constants to given forces (7 atoms, 1,690 three-phonon q-points): 8.6 min on 16 vCPUs (Intel Xeon).", "Together these used 3.9 vCPU-hours."]}}